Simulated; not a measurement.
{"formula": "Bi2CoMnO6", "space_group": "C2/c", "property": "surface energy and band edges", "of": {"face": "(0 0 1)", "terminations": ["Bi, with O at 0.12 Å beneath it as cut", "O, with Co at 0.84 Å beneath it as cut"]}, "method": {"name": "r²SCAN+U (U = 2.3 eV on Co and 1.7 eV on Mn) on a slab", "program": "dft"}, "notes": ["The slab's two sides differ, so its energy and stress are their means, and any pair of numbers is in the order of the terminations.", "With a U, the d or f electrons at a face may have several states, and no other was sought.", "The slab is bare and stoichiometric. A learned potential (PET-OMat) chose its cut.", "The values leave out spin–orbit coupling.", "The remaining notes are on the crystal's structure and ground state.", "In our tests on oxides, the gap in r²SCAN with a U missed measured ones by 0.5 eV on average, and was about as often too wide as too narrow.", "r²SCAN+U can choose the wrong magnetic order, or give one to a crystal that really has none."], "caution": "Some of these results are doubtful; see the notes after them.", "structure": {"cell": {"a": 9.548, "b": 5.445, "c": 9.645, "beta": 107.98}, "sites": [["Bi", "8f", 0.1328, 0.2183, 0.6251], ["Co", "4e", 0, 0.2428, 0.25], ["Mn", "4c", 0.25, 0.25, 0], ["O", "8f", 0.0921, 0.1922, 0.0808], ["O", "8f", 0.1522, 0.0412, 0.8413], ["O", "8f", 0.1617, 0.4628, 0.3879]], "relaxed_in": "r²SCAN+U (U = 2.3 eV on Co and 1.7 eV on Mn)", "starting_structure": "a calculated one from the Materials Project", "slab": {"atoms": 60, "thickness_A": 27.5, "surface_cell": {"a": 5.44, "b": 5.5, "gamma": 119.7}}}, "values": {"mean_surface_energy_J_per_m2": null, "ionisation_energy_eV": null, "electron_affinity_eV": null}, "ground_state": {"method": "r²SCAN+U", "program": "dft", "energy_above_hull_meV_per_atom": 22, "magnetic_order": "ferromagnetic"}, "notes_on_the_results": {"notes": ["As cut, the slab has an electric field inside, from a polar cut or from charge that passes between its sides, and it wasn't relaxed. Another termination of this face needn't have one. Such a field tilts a slab's levels, and makes its energy depend on its thickness. So its figures are unreliable, and none is given as a value.", "The cut breaks 7.7 Bi–O (2.25 to 2.65 Å), 7.7 Co–O (2.08 to 2.10 Å) and 3.8 Mn–O (1.90 Å) bonds per nm², besides 11.5 Bi–O (3.00 to 3.01 Å) contacts, for the two new faces together.", "The remaining notes are on the crystal's structure and ground state.", "The crystal's relaxation began in space group C2 with 20 atoms in the primitive cell, and ended within 0.03 Å of the higher symmetry of space group C2/c."], "on_the_method": {"known_error": "None applies, since it gives no value."}}, "run_times": {"this_property": ["The learned potential PET-OMat, first guess at the structure, which DFT may not use (20 atoms): 15 s on 4 vCPUs (AMD EPYC).", "The learned potential PET-OMat, screening and relaxations of candidate slabs, 4 runs (at most 96 atoms): from 73 s (1 face) to 7.5 min (15 faces) on 16 vCPUs (AMD EPYC), summing to 12 min.", "r²SCAN+U relaxation in a fixed cell, 10 runs (spin-polarised): from 40 s (20 atoms, 72 k-points, 5 steps) to 16 min (100 atoms, 15 k-points, cell with vacuum, 9 steps) on 16 vCPUs (AMD EPYC), summing to 52 min.", "r²SCAN+U single point, 2 runs (20 atoms, spin-polarised): 39 s (48 k-points) and 42 s (56 k-points) on 4 vCPUs (AMD EPYC).", "r²SCAN+U single point, 21 runs (spin-polarised): from 11 s (20 atoms, 72 k-points) to 16 min (60 atoms, 100 k-points, cell with vacuum) on 16 vCPUs (AMD EPYC), summing to 78 min.", "r²SCAN+U single point, 3 runs (100 atoms, 60 k-points, spin-polarised, cell with vacuum): 20 to 24 min each on 32 vCPUs (AMD EPYC), summing to 65 min.", "r²SCAN+U single point with band energies, 3 runs (bands at 22 k-points, spin-polarised, cell with vacuum): from 6.5 min (100 atoms, 8 k-points) to 13 min (120 atoms, 12 k-points) on 16 vCPUs (AMD EPYC), summing to 28 min.", "r²SCAN+U single point with band energies (20 atoms, 32 k-points, bands at 1 k-point, spin-polarised): 26 s on 4 vCPUs (AMD EPYC).", "HSE06 single point (20 atoms, 32 k-points, spin-polarised): 47 s on 16 vCPUs (AMD EPYC).", "HSE06 single point, unfinished, 2 runs (60 atoms, 6 k-points, spin-polarised, cell with vacuum): 20 h each on 16 vCPUs (AMD EPYC).", "Together these used 720 vCPU-hours.", "These runs were for 7 cuts of its faces together."]}}